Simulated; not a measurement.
{"formula": "CsK2GaBi2", "space_group": "Ibam", "property": "orbital make-up of the electronic states", "method": {"name": "r²SCAN+rVV10, with Löwdin's projections of the states", "program": "our DFT code", "known_error": "In our tests on 61 crystals, our DFT code and VASP agreed within 0.05 eV on a centre and 1 point on a share nine times in ten, but another choice of orbitals often changes a share by 10 to 60% of itself, and typically moves a centre by 0.1 eV, or by 0.3 for an early metal's d and 0.7 for a metal's p."}, "notes": ["Our DFT code projects the states on free atoms' orbitals, made orthogonal by Löwdin's method, and our own script averages over energy, so counts and shares are approximate.", "A shell's centre is the mean energy of the middle 80% of its filled states, over all its element's atoms, and its marks are the means around their 10% and 90% points. Its count includes its share of the bonds, so a formally empty shell has one too.", "Energies are from the valence-band top, and states are counted down to −17 eV. A shell may have gaps between its marks, so its centre is a mean and needn't be a level. Weight in a distant band can pull a mark far out, and the centre too.", "The shares of the highest filled and the lowest empty state are means over any states that are degenerate with them. Those within 0.3 eV can differ, since a flatter band nearby can outweigh that state.", "The empty d shell of Cs isn't projected on, so the other atoms' shares take in part of that weight.", "These states are calculated without spin–orbit coupling, which would split Bi 6p and Cs 5p, and could mix or swap the make-up of the band edges.", "The remaining notes are on the crystal's structure and ground state.", "Without spin–orbit coupling, the gap in r²SCAN+rVV10 of a compound of Pb, Bi or Po can be far wider than the real one, as it is in PbTe and Bi₂Te₃.", "With spin–orbit coupling a gap in r²SCAN+rVV10 is usually too narrow, so it needn't be nearer the real one than the gap without."], "caution": "Some of these results are doubtful; see the notes after them.", "structure": {"cell": {"a": 9.667, "b": 13.9, "c": 7.503}, "sites": [["Cs", "4a", 0, 0, 0.25], ["K", "8j", 0.1685, 0.3255, 0], ["Ga", "4b", 0.5, 0, 0.25], ["Bi", "8j", 0.1716, 0.5961, 0]], "relaxed_in": "r²SCAN+rVV10", "starting_structure": "a calculated one from the Alexandria database"}, "values": {"filled_shells": {"Cs 5p": {"electrons_per_atom": 6.0, "centre_eV": -10.23, "lower_mark_eV": -10.9, "upper_mark_eV": -9.7}, "K 3p": {"electrons_per_atom": 6.0, "centre_eV": -14.89, "lower_mark_eV": -14.9, "upper_mark_eV": -14.8}, "Ga 4s": {"electrons_per_atom": 1.2, "centre_eV": -5.79, "lower_mark_eV": -10.2, "upper_mark_eV": -4.8}, "Ga 4p": {"electrons_per_atom": 2.0, "centre_eV": null, "lower_mark_eV": null, "upper_mark_eV": -0.9}, "Bi 6s": {"electrons_per_atom": 1.7, "centre_eV": -10.11, "lower_mark_eV": -10.9, "upper_mark_eV": -7.4}, "Bi 6p": {"electrons_per_atom": 4.1, "centre_eV": -1.21, "lower_mark_eV": -3.9, "upper_mark_eV": -0.3}}, "shares_within_0.3_eV_of_the_valence_band_top_percent": {"Bi 6p": 89, "Ga 4p": 2, "the rest": 9}, "shares_within_0.3_eV_of_the_conduction_band_bottom_percent": {"Bi 6p": 22, "Bi 6s": 15, "Ga 4s": 3, "the rest": 59}, "shares_of_the_highest_filled_state_percent": {"Bi 6p": 93, "Ga 4p": 1, "the rest": 6}, "shares_of_the_lowest_empty_state_percent": {"Bi 6s": 19, "Bi 6p": 7, "Ga 4s": 3, "the rest": 71}}, "ground_state": {"method": "r²SCAN+rVV10", "program": "our DFT code", "energy_above_hull_meV_per_atom": 44, "magnetic_order": "none"}, "notes_on_the_results": {"notes": ["Part of Ga 4p lies far down, among the s bands, which pull its lower mark down to −10.3 eV, and can pull its centre too, which comes out at −3.23 eV, so neither is given as a value.", "The highest energy at which Cs 5p holds most of the states is −9.55 eV, and the next band begins 3.75 eV above that. The highest energy at which K 3p holds most of the states is −14.80 eV, and the next band begins 3.55 eV above that.", "The rest of the states lies in shells that aren't named, such as most elements' outer s, or in no orbital, as between the atoms. At the conduction-band bottom it is so large that the named shells are a poor description. Most metals' empty p shells aren't projected on, so their neighbours' counts and shares take in part of that weight."]}, "run_times": {"this_property": ["Our DFT code, r²SCAN+rVV10 single point with density of states (12 atoms, 5×5×5 k-mesh, 10×10×10 k-mesh for the density of states): 88 s on 16 vCPUs (Intel Xeon)."]}}